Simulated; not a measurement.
{"formula": "AuSn4", "space_group": "Ccce", "property": "barrier to an atom's migration", "of": {"atom": "Sn", "mechanism": "vacancy", "path": "the easiest"}, "method": {"name": "r²SCAN in a supercell, on paths from nudged elastic bands in the learned potential PET-MAD", "program": "The DFT code, with UPET 0.3.1 and ASE 3.30 for the paths", "known_error": "For vacancies in eight pure metals in our tests, plain r²SCAN missed measured barriers by 0.12 eV on average."}, "notes": ["The barrier is the least energy, above the lowest form of one isolated vacancy, at which the hops that were found join into an endless path. The energy to make the vacancy, its binding to other defects, and zero-point motion are left out.", "The supercell has 60 atoms and repeats every 11.9 Å, with the crystal's lattice held. The vacancy is neutral, since the crystal is a metal.", "The potential's own figures, the hops' lengths and the size corrections come from structures that the learned potential PET-MAD relaxed and DFT didn't. The potential was trained on r²SCAN.", "Only hops between Sn's own sites were tried, though in an alloy a path through another element's may be lower.", "Each energy has its own size correction, for the strain between the defect and its periodic copies, which the potential finds in a cell of 300 atoms.", "The search follows a limited number of forms and hops, and can miss a lower path.", "Fixed settings of the search for hops, unless a run says otherwise: BFGS relaxes the defect's forms to 0.015 eV/Å or for 150 steps, whichever comes first. Each hop is first relaxed halfway along, in up to 5 of the roomiest ways past the atoms in between. Only hops that may bear on a barrier, and a few more, get a band, by one of those ways. Another way gets one only if its middle lies below that band's top, so a lower way can be missed. A band starts with 5 to 9 images between its ends, and has springs of 1 eV/Å² and the improved tangent. FIRE moves it to 0.3 eV/Å or for 25 steps, and then, with its top image climbing and looser limits for the others, to 0.04 eV/Å or for 80 steps. A band that passes a resting place is split there. A top image that hasn't settled is then moved on its own, by BFGS. A hop is given up if its ends relax to other places, if over 0.12 eV/Å is left on its top image, or if an atom jumps over 2.2 Å between images. In a larger cell BFGS relaxes each form and saddle to 0.01 eV/Å or for 110 steps, with a saddle kept from moving along its band. Any band still running 120 minutes into the search is stopped, and so is any relaxation at 180 minutes.", "Fixed settings of DFT's correction of a hop: it takes up to 10 quasi-Newton steps, which start from the potential's force constants and move no atom over 0.2 Å. They end once the next is predicted to change the energy by under 0.02 eV, or 0.06 after the last that is allowed, and that change is added. A saddle whose first forces reach 0.15 eV/Å (rms) is also tested by a step off it, if any step is left.", "The values leave out spin–orbit coupling.", "The remaining notes are on the crystal's structure and ground state.", "r²SCAN puts grey tin, the reference for Sn, about 0.1 eV per atom too far below white tin, the metal (against the real difference in Mehl et al., arXiv:2010.07168). So a metal's formation energy can be about 0.1 eV too high for each Sn atom, as our fit to measured intermetallics also finds, with a wide scatter. That changes its energy above the hull only where elemental Sn is a competing phase."], "structure": {"origin_choice": 2, "cell": {"a": 6.577, "b": 11.854, "c": 6.538}, "sites": [["Au", "4a", 0, 0.25, 0.25], ["Sn", "16i", 0.1647, 0.1194, 0.5852]], "relaxed_in": "r²SCAN", "starting_structure": "a calculated one from the Materials Project"}, "values": {"barrier_eV": 0.2, "path_crosses_the_crystal": "along c", "hops_calculated_in_DFT": [{"between": "the plain vacancy and the split vacancy", "length_Å": 1.94, "saddle_above_the_lowest_form_eV": 0.2}, {"between": "the plain vacancy and the split vacancy", "length_Å": 1.6, "saddle_above_the_lowest_form_eV": 0.2}], "energy_above_the_lowest_form_eV": {"the plain vacancy": 0.0, "the split vacancy": 0.17}, "neighbours_of_the_moving_atom": {"at_the_limiting_saddle": "1 Au at 2.77 Å and 4 Sn at 2.94 to 3.41 Å", "nearest_other_atom_there": "Sn at 3.61 Å", "nearest_Au_there_had_they_not_moved": "2.62 Å", "nearest_Au_when_it_is_on_its_lattice_site": "2 at 2.90 Å"}, "size_correction_in_the_barrier_eV": -0.01, "by_the_learned_potential_alone": {"barrier_eV": 0.19, "energies_along_the_limiting_hop_without_size_correction_eV": [0.0, 0.05, 0.15, 0.2, 0.2, 0.18, 0.17], "limiting_hop_bows_by_Å": 0.0}}, "ground_state": {"method": "r²SCAN", "program": "dft", "energy_above_hull_meV_per_atom": 85, "magnetic_order": "none"}, "notes_on_the_results": {"notes": ["As the potential relaxes it, without DFT, the vacancy is lowest on a single site. It is 0.17 eV higher when split, with one Sn between two empty sites that lie 3.46 Å apart (that Sn has 1 Au at 2.73 Å and 3 Sn at 2.93 to 3.07 Å).", "On the potential's vacancy and saddle, r²SCAN found forces of 0.05 eV/Å (rms). Relaxing them in r²SCAN moved atoms by up to 0.06 Å. That took 1 step for the vacancy and 1 step for the saddle.", "Of 40 candidate hops, the potential has a finished band for 34. With no correction for the cell's size, it has the limiting hop's top at 0.20 eV. The lowest hops that this calculation left to the potential are one from the plain vacancy to the plain vacancy, of 3.05 Å in the ab plane, with its top at 0.19 eV; one from the split vacancy to the split vacancy, in which 3 atoms move, but not in step, by 3.06, 1.60 and 1.60 Å, at 0.37 eV; one from the plain vacancy to the plain vacancy, of 3.06 Å along ⟨101⟩, at 0.37 eV. Those with no finished band include one from the split vacancy to the split vacancy, in which 3 atoms move, by 3.48, 1.94 and 1.60 Å, whose roughly relaxed middle lies at 0.80 eV.", "By the potential alone, on structures that it relaxed and with its size corrections, joining hops into one network in the ac plane takes 0.16 eV more than its own easiest path.", "No barrier is given for all three directions, since the search in the learned potential failed to reach the saddle of a hop that may decide the barrier, and a second search, in PET-OMat, gave no sound path either.", "In the supercell the potential has 0.20 eV for the saddle that limits its own easiest path, and on the same structures, with no atom moved, a second potential, PET-OMat, has 0.24 eV."]}, "run_times": {"this_property": ["The learned potential PET-MAD, relaxations and nudged elastic bands for a vacancy's hops, then single points of the smaller cell in PET-OMat (59 atoms, at least 34 paths, minima and saddles relaxed again with 299 atoms): 10 min on 16 vCPUs (Intel Xeon).", "The learned potential PET-MAD, finite-difference Hessian to precondition DFT's steps, 4 runs (59 atoms): 41 to 43 s each on 4 vCPUs (AMD EPYC), summing to 2.8 min.", "r²SCAN single point, 8 runs (59 atoms, 48 k-points): 2.5 to 3.0 min each on 16 vCPUs (AMD EPYC), summing to 22 min.", "Together these used 8.7 vCPU-hours."]}}